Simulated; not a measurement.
{"reaction": "Ir(allyl)(CO)3 → Ir(CO)3 + allyl", "what": "Loss of allyl from (allyl)tricarbonyliridium as a radical, in the gas", "ligands": {"allyl": "allyl", "CO": "carbonyl"}, "about": "Each species is calculated as one uncharged molecule in vacuum, in its lowest form found, whatever its form in a real solid, liquid or vapour. Molecules are chosen to fill series, and some have never been made.", "series": ["Loss of allyl from M(allyl)(CO)3 as a radical, in the gas"], "method": {"program": "The DFT code, in Gaussian basis sets, with all electrons and scalar relativity (X2C).", "structures": "Shapes, conformers and spins were searched with the learned potential OrbMol-v2. The lowest few of each spin were then relaxed in PBE0-D3(BJ), which also gave the harmonic vibrations. That used x2c-TZVPPall on C and H, and the energies' basis on other atoms.", "energies": "Single points on those structures, each with a search for lower electronic states, in x2c-TZVPPall (quadruple zeta from K on) with added diffuse functions, and with no counterpoise correction. Open shells are unrestricted, and so is a singlet where that lowers it. Each species has the spin that is lowest in ωB97M-V, which is the main method. ωB97M(2) is a double hybrid. Its second-order term can fail badly for a partly filled d shell, above all in the first row.", "CCSD(T)": "On restricted Hartree–Fock orbitals, in x2c-TZVPPall, plus MP2's change on going to x2c-QZVPPall with added diffuse functions. Hf to Hg instead have cc-pwCVTZ-PP and cc-pwCVQZ-PP, with core potentials. The valence is correlated, with any shells just under it, and the rest is frozen. It isn't extrapolated to a complete basis. Where CCSD(T)'s reference wasn't Hartree–Fock's lowest determinant, both runs of MP2 kept that reference, by maximum overlap. ", "thermal_terms": "An ideal gas at 1 bar, of rigid rotors with PBE0-D3(BJ)'s unscaled harmonic vibrations. The entropy of modes under about 100 cm⁻¹ is damped by Grimme's formula. Only one conformer counts, so entropies and free energies of floppy molecules are rough. All the methods share these terms, and the spin–orbit shift.", "charges_and_bond_orders": "Intrinsic charges and spin populations come from the DFT code's own form of intrinsic atomic orbitals, and bond orders are Wiberg–Mayer indices in similar orbitals.", "spin_orbit_coupling": "Its shift is that of self-consistent two-component PBE0, in a triple-zeta basis with spin–orbit core potentials on heavy atoms. A light degenerate radical has its first-order lowering instead, and a free F, Cl or Br atom has its hydride's shift plus that lowering (an atom's from the DFT code's built-in PBE atom)."}, "check_against_measurements": "This reaction counts as unchecked, as the check had too few cases like it. On 30 measured transition metals' bond enthalpies (nearly all to F, Cl or methyl, and none of them to Zr or Hf), ωB97M-V is off by a mean of 18 kJ/mol (4.8%), and passes the marks that were set beforehand.", "check_of_the_search": "Of 139 random reactions that were searched again, with 2.5 times the effort and other random starts, 0 of 263 species and 2 of 32 saddles came out over 4 kJ/mol lower. The largest fall in a barrier was 41 kJ/mol (13%). The reaction enthalpies moved by a mean of 0.1 kJ/mol (0.04%). That leaves out 1 whose repeat hadn't ended.", "doubts": ["Some of these results are doubtful; see the notes after them."], "products_less_reactants": {"enthalpy_at_298_K_kJ_per_mol": {"ωB97M-V": 273.9, "PBE0-D3(BJ)": 262.5, "r²SCAN-D4": 245.6, "ωB97M(2)": 298.0, "CCSD(T)": 274.4}, "agreement": "The 5 values agree on its sign. They span 52 kJ/mol, or 19% of ωB97M-V's.", "its_parts_kJ_per_mol": {"ωB97M-V electronic energy": 286.9, "spin–orbit shift": -0.4, "PBE0-D3(BJ) zero-point energy": -15.8, "heating to 298 K": 3.3}, "PBE0-D3(BJ)_entropy_at_298_K_J_per_mol_K": 196, "ωB97M-V_Gibbs_energy_at_1_bar_kJ_per_mol": {"298 K": 216, "500 K": 175, "700 K": 134}, "D3(BJ)_dispersion's_part_of_PBE0's_value_kJ_per_mol": 17.4}, "the_broken_bond_in_PBE0-D3(BJ)": {"ligand": "allyl", "binds": "by 3 of its 3 possible donor atoms", "distances_Å": {"Ir–C": [2.139, 2.199, 2.202]}, "sum_of_those_bonds'_orders": 1.22, "ligand's_intrinsic_charge_e": -0.32, "ligand's_Bader_charge_e": -0.14, "electronic_energy_to_part_the_unrelaxed_fragments_kJ_per_mol": 436, "their_relaxation_afterwards_kJ_per_mol": {"the rest": -95, "the ligand": -65}}, "ceilings_on_the_rate": {"method": "A rough ceiling, as no path was searched: the equilibrium constant, times the rate at which the two products would rejoin if every collision of hard spheres 5 Å across did so, and at most kT/h. A barrier to rejoining, a change of spin or the need to line up makes the real rate lower, perhaps by powers of ten. It's the forward rate alone, in the high-pressure limit, so a small molecule at a reactor's pressure can be far slower, and a surface far faster. The rates aren't checked against measurements, and an error of 10 kJ/mol changes one 8-fold at 300 °C. The methods share their entropies, whose error can be tenfold too, and isn't in the spread.", "200 °C": {"log10_of_the_rate_per_s": {"ωB97M-V": -10.1, "PBE0-D3(BJ)": -8.8, "r²SCAN-D4": -6.9, "ωB97M(2)": -12.7, "CCSD(T)": -10.1}, "spread_across_methods_in_powers_of_ten": 5.8, "in_ωB97M-V": {"set_by": "the products' parting", "ΔH_kJ_per_mol": 273, "log10_of_the_prefactor_of_exp(−ΔH/RT)_per_s": 20.1}}, "300 °C": {"log10_of_the_rate_per_s": {"ωB97M-V": -4.8, "PBE0-D3(BJ)": -3.7, "r²SCAN-D4": -2.2, "ωB97M(2)": -7.0, "CCSD(T)": -4.8}, "spread_across_methods_in_powers_of_ten": 4.8, "in_ωB97M-V": {"set_by": "the products' parting", "ΔH_kJ_per_mol": 272, "log10_of_the_prefactor_of_exp(−ΔH/RT)_per_s": 20.0}}, "400 °C": {"log10_of_the_rate_per_s": {"ωB97M-V": -1.1, "PBE0-D3(BJ)": -0.2, "r²SCAN-D4": 1.1, "ωB97M(2)": -3.0, "CCSD(T)": -1.1}, "spread_across_methods_in_powers_of_ten": 4.1, "in_ωB97M-V": {"set_by": "the products' parting", "ΔH_kJ_per_mol": 271, "log10_of_the_prefactor_of_exp(−ΔH/RT)_per_s": 20.0}}}, "species": [{"species": "Ir(allyl)(CO)3", "name": "(allyl)tricarbonyliridium", "formula": "C6H5IrO3", "spin": "singlet", "spins_tried": ["singlet", "triplet"], "starts_relaxed": {"by the learned potential": 30, "by DFT, until clearly higher": 3}, "in_PBE0-D3(BJ)": {"bonds_to_the_centre": [{"ligand": "allyl", "count": 1, "binds": "by 3 of its 3 possible donor atoms", "distances_Å": {"Ir–C": [2.139, 2.199, 2.202]}, "sum_of_those_bonds'_orders": 1.22, "ligand's_intrinsic_charge_e": -0.32}, {"ligand": "CO", "count": 2, "distances_Å": {"Ir–C": 1.9}, "bond_order": 0.88, "relaxed_force_constant_N_per_m": 324, "ligand's_intrinsic_charge_e": -0.16}, {"ligand": "CO", "count": 1, "distances_Å": {"Ir–C": 1.936}, "bond_order": 0.74, "relaxed_force_constant_N_per_m": 267, "ligand's_intrinsic_charge_e": -0.18}], "angles_degrees": {"C–Ir–C": [94, 108, 109], "C–Ir–allyl": [107, 119, 120]}, "centre's_charge_e": {"intrinsic": 0.83, "Bader": 0.59}, "dipole_moment_D": 2.29, "highest_filled_level_eV": -6.65, "orbital_gap_eV": 5.58, "zero_point_energy_kJ_per_mol": 253.3, "entropy_at_298_K_J_per_mol_K": 437, "strongest_harmonic_infrared_bands_[cm⁻¹,km/mol]": [[495, 57], [558, 80], [2099, 935], [2108, 1140], [2164, 491]], "atoms_Å": "Ir 0.000 0.000 0.000; C -0.282 1.446 -1.632; C 0.463 0.310 -2.065; C -0.257 -0.918 -1.985; H 0.223 2.401 -1.551; H -1.331 1.508 -1.893; H 1.515 0.357 -2.309; H 0.267 -1.845 -2.181; H -1.306 -0.923 -2.253; C 0.915 1.239 1.112; O 1.460 2.003 1.760; C 0.899 -1.507 0.730; O 1.431 -2.425 1.146; C -1.849 -0.090 0.567; O -2.923 -0.145 0.940"}}, {"species": "Ir(CO)3", "name": "tricarbonyliridium", "formula": "C3IrO3", "spin": "doublet", "⟨S²⟩_in_ωB97M-V": 0.756, "starts_relaxed": {"by the learned potential": 16, "by DFT, until clearly higher": 5}, "in_PBE0-D3(BJ)": {"bonds_to_the_centre": [{"ligand": "CO", "count": 2, "distances_Å": {"Ir–C": 1.917}, "bond_order": 0.89, "relaxed_force_constant_N_per_m": 290, "ligand's_intrinsic_charge_e": -0.11}, {"ligand": "CO", "count": 1, "distances_Å": {"Ir–C": 1.842}, "bond_order": 1.1, "relaxed_force_constant_N_per_m": 398, "ligand's_intrinsic_charge_e": -0.07}], "angles_degrees": {"C–Ir–C": [98, 164]}, "centre's_charge_e": {"intrinsic": 0.28, "Bader": 0.41}, "centre's_intrinsic_spin_population": 0.43, "dipole_moment_D": 0.43, "highest_filled_level_eV": -6.28, "orbital_gap_eV": 2.72, "zero_point_energy_kJ_per_mol": 63.7, "entropy_at_298_K_J_per_mol_K": 375, "strongest_harmonic_infrared_bands_[cm⁻¹,km/mol]": [[425, 59], [491, 44], [547, 44], [2099, 1990], [2115, 868]], "atoms_Å": "Ir 0.000 0.000 0.000; C -0.211 -1.859 0.420; O -0.384 -2.953 0.678; C -1.748 0.525 0.251; O -2.830 0.850 0.407; C 0.728 1.704 -0.494; O 1.114 2.734 -0.781"}}, {"species": "allyl", "name": "allyl radical", "formula": "C3H5", "smiles": "[CH2]C=C", "spin": "doublet", "⟨S²⟩_in_ωB97M-V": 0.783}], "notes_on_the_results": {"doubts": ["The DFT code warned of allyl in CCSD(T) (reference not lowest), so that method's value is less sure."]}, "run_times": ["search over shapes, conformers and spins, with the learned potential OrbMol-v2, 3 runs (7 to 15 atoms): 24 to 120 s each on 4 vCPUs (AMD EPYC).", "PBE0-D3(BJ) relaxations and vibrations, in the DFT code (15 atoms): 434 s on 8 vCPUs (AMD EPYC).", "single points in four functionals, with PBE0's charges and bond orders, in the DFT code (15 atoms): 125 s on 8 vCPUs (AMD EPYC).", "PBE0-D3(BJ) relaxations and vibrations, in the DFT code, 2 runs (7 to 8 atoms): 36 to 1,869 s each on 4 vCPUs (AMD EPYC).", "single points in four functionals, with PBE0's charges and bond orders, in the DFT code, 2 runs (7 to 8 atoms): 14 to 130 s each on 4 vCPUs (AMD EPYC).", "PBE0 single points without and with spin–orbit coupling, in the DFT code (15 atoms): 11 s on 8 vCPUs (AMD EPYC).", "CCSD(T) in a triple-zeta basis, and MP2 in a quadruple-zeta one, in the DFT code (15 atoms): 334 s on 32 vCPUs (AMD EPYC).", "PBE0 single points without and with spin–orbit coupling, in the DFT code, 2 runs (7 to 8 atoms): 6 to 35 s each on 4 vCPUs (AMD EPYC).", "CCSD(T) in a triple-zeta basis, and MP2 in a quadruple-zeta one, in the DFT code (7 atoms): 354 s on 16 vCPUs (AMD EPYC).", "CCSD(T) in a triple-zeta basis, and MP2 in a quadruple-zeta one, in the DFT code, 2 runs (8 atoms): 27 to 34 s each on 8 vCPUs (AMD EPYC).", "PBE0-D3(BJ) single points of the two unrelaxed fragments, in the DFT code (7 atoms): 12 s on 4 vCPUs (AMD EPYC)."]}